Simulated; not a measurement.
{"formula": "AmSeS", "space_group": "P2_1/c", "property": "orbital make-up of the electronic states", "method": {"name": "r²SCAN, with Löwdin's projections of the states", "program": "our DFT code", "known_error": "In our tests on 61 crystals, our DFT code and VASP agreed within 0.05 eV on a centre and 1 point on a share nine times in ten, but another choice of orbitals often changes a share by 10 to 60% of itself, and typically moves a centre by 0.1 eV, or by 0.3 for an early metal's d and 0.7 for a metal's p."}, "notes": ["Our DFT code projects the states on free atoms' orbitals, made orthogonal by Löwdin's method, and our own script averages over energy, so counts and shares are approximate.", "A shell's centre is the mean energy of the middle 80% of its filled states, over all its element's atoms, and its marks are the means around their 10% and 90% points. Its count includes its share of the bonds, so a formally empty shell has one too.", "Energies are from the Fermi level, and states are counted down to −12 eV, or −17 for Am 6d, Se 4p and S 3p. A shell may have gaps between its marks, so its centre is a mean and needn't be a level. Weight in a distant band can pull a mark far out, and the centre too.", "In reality the 5f states of Am are much changed by spin–orbit coupling and by correlation, which are left out, so their figures are only a rough guide.", "Densities of states are of both spins, and are converged to about 5%, except beside narrow peaks and in dips. Those at the Fermi level are averaged over about 0.1 eV, so beside a steep edge they take in its tail.", "The rest of the states lies in shells that aren't named, such as most elements' outer s, or in no orbital, as between the atoms. Most metals' empty p shells aren't projected on, so their neighbours' counts and shares take in part of that weight.", "The d shell of Am is wide enough to take in part of the neighbours' states, so its weight in the filled states and at the Fermi level can be too high.", "These states are calculated without spin–orbit coupling, which would split Se 4p.", "The remaining notes are on the crystal's structure and ground state.", "One compound that might be among its lowest competing phases, Am₁₀Se₁₉ (structure by analogy, space group P4_2/n, with 58 atoms in its primitive cell), went uncalculated, so the energy above the hull may be too low.", "Nearly all the compounds of Am from which the hull is built are copies of like elements' compounds, so a missing competing phase is likelier than usual.", "A partly filled 5f shell has several states in r²SCAN, and a calculation can end in one that is up to 0.1 eV per atom above the lowest, with another gap and another ranking of the magnetic orders. In our tests against measurement, r²SCAN bound trivalent americium too weakly, by about 0.8 eV for each Am atom, and tetravalent by 0.4. So it can make americium divalent where it really isn't.", "The ground state's moments on americium are the spins alone, without the orbital moments that spin–orbit coupling brings. In trivalent americium, the usual kind, the orbital moment cancels the spin, so americium may really have no moment.", "r²SCAN puts the filled 5f levels of americium too high and the empty ones too low, which can close a gap, and then makes its magnetic order unreliable.", "r²SCAN can give a metal moments that are too large, or that the real one lacks, and can choose the wrong order."], "structure": {"cell": {"a": 8.386, "b": 4.029, "c": 8.008, "beta": 90.06}, "sites": [["Am", "4e", 0.2024, 0.2405, 0.3727], ["Se", "4e", 0.4991, 0.7069, 0.3789], ["S", "4e", 0.1353, 0.7451, 0.1242]], "relaxed_in": "r²SCAN", "starting_structure": "a guess, made by putting other elements into another crystal's structure, with its cell estimated from like compounds, by learned potentials and a fit to DFT's volumes"}, "values": {"filled_shells": {"Am 6d": {"electrons_per_atom": 1.9, "centre_eV": null, "lower_mark_eV": null, "upper_mark_eV": -1.7}, "Am 5f": {"electrons_per_atom": 6.5, "centre_eV": -0.67, "lower_mark_eV": -1.6, "upper_mark_eV": -0.3}, "Se 4p": {"electrons_per_atom": 4.1, "centre_eV": -3.4, "lower_mark_eV": null, "upper_mark_eV": -1.1}, "S 3p": {"electrons_per_atom": 4.5, "centre_eV": -2.93, "lower_mark_eV": -4.3, "upper_mark_eV": -1.7}}, "states_at_the_fermi_level_per_eV_per_atom": 1.04, "mean_states_per_eV_per_atom_in_ranges_from_the_fermi_level": {"−1.5 to 0 eV": 1.54, "−0.3 to 0 eV": 0.97, "0 to 0.3 eV": 0.76, "0 to 1.5 eV": 0.25}, "shares_at_the_fermi_level_percent": {"Am 5f": 68, "S 3p": 14, "Se 4p": 12, "Am 6d": 4, "the rest": 3}, "states_at_the_fermi_level_per_eV_per_atom_of_its_element": {"Am 6d": 0.11, "Am 5f": 2.12, "Se 4p": 0.36, "S 3p": 0.42}}, "ground_state": {"method": "r²SCAN", "program": "our DFT code", "energy_above_hull_meV_per_atom": 0, "magnetic_order": "ferromagnetic"}, "notes_on_the_results": {"notes": ["Part of Am 6d lies far down, among the s bands, which pull its lower mark down to −13.0 eV, and can pull its centre too, which comes out at −5.14 eV, so neither is given as a value.", "Part of Se 4p lies far down, among the s bands, which pull its lower mark down to −6.0 eV, so that isn't given as a value.", "Within 1.5 eV of the Fermi level the density of states, per eV and atom and averaged over about 0.1 eV, is highest (3.38) at −0.80 eV. It stays above half of that from −0.93 to −0.33 eV. Within 1.5 eV of the Fermi level it is lowest (0.036) at +1.10 eV."]}, "run_times": {"this_property": ["Our DFT code, r²SCAN single point with density of states (12 atoms, 225 k-points, 1,024-point k-mesh for the density of states, spin-polarised): 2.5 min on 16 vCPUs (Intel Xeon)."]}}